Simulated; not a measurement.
{"formula": "K5AuPoO2", "space_group": "P4/mmm", "property": "spin–orbit splittings at the band edges", "method": {"name": "r²SCAN with spin–orbit coupling", "program": "dft", "known_error": "In our tests on 11 semiconductors with no atom heavier than tellurium, r²SCAN's split-off energies were typically 5% under the measured ones (in Carrier and Wei, arXiv:cond-mat/0403409), while its gaps are usually too narrow, and its spin splittings have had only one test against measurement (Sakano et al., arXiv:1205.3005)."}, "notes": ["The bands, and so the gap, were made self-consistent with spin–orbit coupling, with no atom moved.", "The crystal has an inversion, which with time reversal keeps every level twofold, so no band's spins are split.", "The remaining notes are on the crystal's structure and ground state.", "Nearly all the compounds of Po from which the hull is built are copies of like elements' compounds, so a missing competing phase is likelier than usual.", "Without spin–orbit coupling, the gap in r²SCAN+rVV10 of a compound of Pb, Bi or Po can be far wider than the real one, as it is in PbTe and Bi₂Te₃.", "With spin–orbit coupling a gap in r²SCAN+rVV10 is usually too narrow, so it needn't be nearer the real one than the gap without."], "values": {"r²SCAN_gap_without_the_coupling_eV": 1.47, "r²SCAN_gap_with_the_coupling_eV": 1.21, "valence_top_at": "Z", "conduction_bottom_at": "X", "valence_spin_splitting_meV": 0, "valence_spin_splitting_coefficient_α_eV_Å": 0, "conduction_spin_splitting_meV": 0, "conduction_spin_splitting_coefficient_α_eV_Å": 0}, "structure": {"cell": {"a": 5.38, "c": 9.227}, "sites": [["K", "1a", 0, 0, 0], ["K", "4i", 0, 0.5, 0.265], ["Au", "1b", 0, 0, 0.5], ["Po", "1c", 0.5, 0.5, 0], ["O", "2g", 0, 0, 0.2833]], "relaxed_in": "r²SCAN+rVV10", "starting_structure": "a guess, made by putting other elements into another crystal's structure, with its cell estimated from like compounds, by learned potentials and a fit to DFT's volumes"}, "ground_state": {"method": "r²SCAN+rVV10", "program": "dft", "energy_above_hull_meV_per_atom": 0, "magnetic_order": "none"}, "notes_on_the_results": {"notes": ["Without the coupling, neither edge is a threefold level that lies clear of the other bands, so no split-off energy is given."]}, "run_times": {"this_property": ["r²SCAN single point, 2 runs (9 atoms): 5 s (36 k-points) and 10 s (150 k-points) on 4 vCPUs (AMD EPYC).", "r²SCAN single point with band energies, 2 runs (9 atoms, 36 k-points): 7 s (bands at 14 k-points) and 9 s (bands at 45 k-points) on 4 vCPUs (AMD EPYC).", "r²SCAN+SOC single point with band energies (9 atoms, 36 k-points, with a search for the band edges over many further k-points): 50 s on 16 vCPUs (AMD EPYC).", "Together these used 15 vCPU-minutes."]}}